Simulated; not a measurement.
{"formula": "Ba2Ge", "space_group": "Pnma", "property": "point defect", "of": {"defect": "Na on Ba's site", "site": ["Ba", "4c", 0.1466, 0.25, 0.5846]}, "method": {"name": "HSE06 supercell at one k-point, with the atoms held where r²SCAN left them after a search in PBEsol, and corrected for its size", "program": "VASP 6.6.1, with our DFT code for the band gap and the permittivities, and pydefect 0.10.1 for the correction", "known_error": "Only two deep acceptors' levels were checked, which were 0.06 and 0.13 eV deeper than measured."}, "notes": ["Only the nearest neighbours are listed, so longer bonds may be left out.", "A shallow level's depth isn't the hybrid's own, since the model takes its mass and permittivity from the study in r²SCAN."], "caution": "Some of these results are doubtful; see the notes after them.", "values": {"host_band_gap_eV": 0.31, "stable_charges": [0, -1], "transition_levels": [{"charges": "0/-1", "above_valence_band_eV": 0.0, "below_conduction_band_eV": 0.31, "kind": "shallow acceptor"}]}, "structure": {"cell": {"a": 8.485, "b": 5.443, "c": 10.143}, "sites": [["Ba", "4c", 0.0173, 0.25, 0.1716], ["Ba", "4c", 0.1466, 0.25, 0.5846], ["Ge", "4c", 0.2491, 0.25, 0.9017]], "relaxed_in": "r²SCAN", "starting_structure": "a measured one from the Crystallography Open Database"}, "ground_state": {"method": "r²SCAN", "program": "our DFT code", "energy_above_hull_meV_per_atom": 0, "magnetic_order": "none"}, "notes_on_the_results": {"notes": ["Charges from +1 to −1 were calculated, in a supercell of 48 atoms whose images lie 13.2 Å apart. There, at one mean-value k-point, away from Γ, VASP relaxed nine defect structures with PBEsol, and then, with r²SCAN, the best at each charge that the defect held. A relaxation stops, often at its first step in the second functional, once it is predicted to gain under 4 meV more in the first or 8 meV in the second, and that gain is counted. One that runs out of steps may have up to 50 meV left. The size correction (after Kumagai and Oba) uses a static permittivity of 25 to 38 by axis, from our DFT code's perturbation theory with r²SCAN. That functional gives this crystal a direct gap of only 0.19 eV, so the permittivity is a rough one, from a coarse k-mesh that avoids the points of high symmetry. Of two sites it is on the one that is lowest at a charge of −1, by 0.07 eV in PBEsol. Its other charges were started only there, and on another site its levels may differ.", "VASP then ran HSE06 on two of the defect's structures and on the perfect cell, with the atoms held. Those are the states that were stable in r²SCAN or might become so, and the hybrid hasn't tested any other charge. The valence-band top is the perfect cell's highest level, moved by r²SCAN's step from its k-point to the true top, and the gap of 0.3 eV is HSE06's by our DFT code.", "As the Fermi level rises through the gap, the defect's charge goes from 0 to −1. (0/−1) is shallow: no deeper state of its hole was found, and a hydrogen-like model with a calculated band mass of 0.43 free-electron masses binds it by under 0.01 eV. No positive state was found to be stable in the gap.", "Counting from the valence-band top, the study from r²SCAN's energies, in the same gap, has (0/−1) shallow, under 0.01 eV from the valence-band top by a hydrogen-like model.", "At a charge of −1, it has 4 Ge at 3.30 to 3.41 Å and 7 Ba at 3.79 to 3.93 Å, where Ba had 4 Ge at 3.33 to 3.41 Å and 6 Ba at 3.93 to 4.08 Å.", "In HSE06 some of the charge is in a band at a charge of 0, so that state is left out.", "These further numbers aren't settled. A state at a charge of 0 isn't counted, since some of the charge is in a band. If it is counted, then by HSE06's own states, at 0 and −1, (0/−1) lies 0.12 eV inside the valence band. The energy of so spread a hole depends on the cell. At its one k-point, the perfect crystal's highest filled level lies 0.30 eV below the valence-band top, and the hole gains up to 0.07 eV by exchange with itself.", "The remaining notes are on the crystal's structure and ground state.", "In r²SCAN, a gap as narrow as this crystal's is often half the real one, or less."]}, "run_times": {"this_property": ["Our DFT code, r²SCAN single point, 2 runs (12 atoms): 12 s (24 k-points) and 19 s (90 k-points) on 4 vCPUs (AMD EPYC).", "Our DFT code, HSE06 single point with band energies, 2 runs (12 atoms, 32 k-points): 1.9 min (bands at 2 k-points) and 2.0 min (bands at 4 k-points) on 32 vCPUs (AMD EPYC).", "Our DFT code, r²SCAN single point with band energies (12 atoms, 54 k-points, bands at 4 k-points): 17 s on 4 vCPUs (AMD EPYC).", "Our DFT code, r²SCAN DFPT permittivity and Born charges with their ground state (12 atoms, 24 k-points): 3.1 min on 16 vCPUs (AMD EPYC).", "Our DFT code, r²SCAN DFPT Γ-point phonons with their ground state (12 atoms, 24 k-points): 9.8 min on 16 vCPUs (AMD EPYC).", "pydefect, finite-size charge corrections, 9 runs: 2 to 3 s each on 4 vCPUs (AMD EPYC), summing to 20 s.", "Its runs, timed or not, include those on the perfect crystal, and the semilocal search for the defect's structures."]}}